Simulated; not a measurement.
{"formula": "Fe3Ga", "space_group": "I4/mmm", "property": "optical response and colour of a metal", "method": {"name": "r²SCAN", "program": "dft", "known_error": "In our tests on 21 metals, its reflectance near 633 nm missed the measured one by 4 percentage points in the median, but by 19 to 28 in copper, TiN and AuAl₂, and in an earlier test by 38 in VN."}, "notes": ["The spectrum is that of independent particles, without local fields or spin–orbit coupling. The free electrons' damping isn't calculated, but taken as 0.1 eV. The transitions between bands are smeared by 0.1 eV, and their lifetimes, which would smooth peaks and dips, are left out.", "A reflectance is a flat surface's at normal incidence, and the colour is that of its mirror reflection in daylight. They and ε are means over polarisations. The film is free-standing and has that mean ε, and the sunlight is AM1.5G. The sphere is far smaller than the wavelength, and a value for a range is a mean over photon energy. The dip is the lowest clear local minimum from 390 to 750 nm, and its place is only rough.", "These are the figures of the magnetic order that is given, and can change much with that order. The plasma energy and colour can be far off if the moments are false.", "The lowest plasmon is taken as the first energy at which ε₁ rises through zero with an ε₂ under 2, or under 5 if that zero is sharp. The strongest peak of energy loss can lie far higher. Over 8 eV ε₁ often grazes zero, so the plasmon can be many eV wide, and another zero could have counted. Its energy hasn't been tested against measurement.", "The remaining notes are on the crystal's structure and ground state.", "r²SCAN puts the magnetic metals Cr, Fe and Co too low in energy beside many of their compounds, so one that has been made can seem unstable, most of all where that element is among its competing phases.", "r²SCAN can give a metal moments that are too large, or that the real one lacks, and can choose the wrong order."], "structure": {"cell": {"a": 3.822, "c": 6.654}, "sites": [["Fe", "2a", 0, 0, 0], ["Fe", "4d", 0, 0.5, 0.25], ["Ga", "2b", 0, 0, 0.5]], "relaxed_in": "r²SCAN", "starting_structure": "a calculated one from the Open Quantum Materials Database"}, "values": {"unscreened_plasma_energy_of_free_electrons_eV": 6.3, "least_unscreened_plasma_energy_over_polarisations_eV": 6.21, "polarisation_of_plasmon_and_onset": "none, as they are those of the mean ε", "lowest_plasmon_eV": 17.83, "interband_onset_eV": null, "reflectance_percent": {"450 nm": 51, "550 nm": 52, "633 nm": 55, "650 nm": 55}, "permittivity_at_633_nm": {"ε1": -2.6, "ε2": 18}, "dip_in_reflectance": {"wavelength_nm": 460, "reflectance_percent": 50}, "interband_ε2": {"0.5 eV": 42, "0.75 eV": 22, "1 eV": 18, "1.25 eV": 17, "1.5 eV": 19, "2 eV": 17, "3 eV": 16, "5 eV": 6.3}, "plasmonic_quality_−ε1/ε2_at_633_nm": 0.15, "colour_CIELAB": {"L*": 78, "a*": 0, "b*": 2, "C*": 2}, "sunlight_absorbed_by_an_opaque_piece_percent": 38, "daylight_through_a_10_nm_film_percent": 26, "width_of_hyperbolic_range_eV": 0.0, "absorption_of_a_small_sphere_in_water_um2_per_um3": {"400 to 700 nm": 16, "700 to 1350 nm": 6.4}, "mean_interband_ε2_from_800_to_2500_nm": 21}, "ground_state": {"method": "r²SCAN", "program": "dft", "energy_above_hull_meV_per_atom": 40, "magnetic_order": "ferromagnetic"}, "notes_on_the_results": {"notes": ["The free electrons' plasma energy is 6.30 eV (6.2 across c and 6.5 along c). The mean ε₁ first rises through zero at 5.43 eV, but with an ε₂ of 6.1 that is too damped to count as a plasmon. The lowest zero that is sharp, or has little loss, is the plasmon at 17.83 eV. By axis, the lowest plasmons are: none under 8 eV (a zero at 2.23 eV is too damped) across c and 7.67 eV (a zero at 2.66 eV is too damped) along c.", "The mean ε₂ of the transitions between bands is already over 1 at 0.3 eV, the lowest energy that is looked at, so no onset is given. A clear window, in which it stays under 1 just above the plasmon, is looked for only where the plasmon lies under 5 eV.", "The absorption of a small sphere of it in water has no strong, clear peak between 0.5 and 5 eV, but rises to 73 μm² per μm³ by 5 eV. The sphere's plasmon needs ε₁ near −3.5 and a small ε₂.", "From 5.24 eV to 6.56 eV, ε₁ is negative for one polarisation and positive for another, and that is the widest of several such stretches. But to count as hyperbolic it has to be larger in size than ε₂ in both, and no such range is 0.05 eV wide. Within that stretch it comes nearest at 5.51 eV, where ε is 0.43 + 5.7i across c and −0.48 + 6.6i along c.", "The remaining notes are on the crystal's structure and ground state.", "The crystal lies 40 meV per atom above another structure of this formula, a measured one (COD 1525358) in space group Pm-3m."]}, "run_times": {"this_property": ["r²SCAN single point with independent-particle optics (4 atoms, 4,500 k-points, 2,250-point k-mesh for the optics, 68 bands, k·p interpolation between the k-points, spin-polarised): 73 s on 4 vCPUs (AMD EPYC)."]}}